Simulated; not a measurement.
{"what": "Modifying a surface, as before an etch: O replaced by S, on bare α-Al₂O₃(1-102)", "coverage": "8 exchanges in the cell, which is 6.6 per nm², or 8/5 for each (1×1) cell of the unreconstructed face", "series": "The coverage changes, through 1, 2, 5, 8, 10 and 15 in the cell.", "method": "Plane-wave PAW DFT in our DFT code, with a smooth cutoff centred on 570 eV, a Γ-centred 2×2 mesh, a dipole correction, and Gaussian smearing of 0.02 eV, extrapolated to zero. Slabs and gases were relaxed in r²SCAN+rVV10. RPBE, rev-vdW-DF2 and HSE06 are single points on the r²SCAN+rVV10 structures and lattice, and of those only rev-vdW-DF2 has dispersion. The cell keeps the untreated lattice, so a modified layer can be strained. Energies have no zero-point, thermal or spin–orbit terms, and none is a barrier. Each slab's energy had a search for lower electronic states, spin-polarised ones included (a lighter one in HSE06). Each gas is the lowest of a few shapes, in each functional's own lowest spin, which needn't be the measured ground state.", "starting_surface": "Al₆₀O₉₀, over 121.7 Å². The slab was cut from the bulk crystal, with 3 layers of five planes, of which the lowest is held. Its back is bare and relaxed.", "search": "Basin hopping with short anneals, on the learned potentials PET-MAD-XS and PET-MAD-S (1.6), which have no spin, tried 7,733 structures, with the added atoms on the surface, in its bonds and beneath it. From the lowest, 400 more were tried on another learned potential. The lowest structures at a neighbouring coverage (after a further search) were also tried here, first on a learned potential. The structure shown was missed by this coverage's own search, and found by a further search from a neighbouring coverage's lowest. The surface's own atoms could move, but none was added or lost beyond the exchange, which fixes only the net composition. A structure didn't count if a molecule had come off, if two like added atoms had bonded, if one lay among the held atoms, or if it stood over 6 Å above the starting top. DFT calculated 23 of them and relaxed 11, with PET-MAD-S choosing the optimiser's steps. The lowest in this cell needn't be the real surface's form, nor one that it can reach.", "known_errors": "This surface's values haven't been checked against measurements. On elemental metals, r²SCAN+rVV10 overbound 14 measured adatoms by a mean 12% of their bonds (0.41 eV), and RPBE erred by 5%. Against nine measured enthalpies of reactions among main-group gases, the bare electronic energies were off by a mean 2% (0.16 eV) in r²SCAN+rVV10, 8% in RPBE, 5% in rev-vdW-DF2 and 2% in HSE06. Against four of tungsten's fluorides, which also lack spin–orbit coupling, r²SCAN+rVV10 overbound by a mean 7% (0.9 eV). Removal energies haven't been checked against measurements, and aren't etch rates. They can jump by several eV between coverages, with how well the hole heals. Of about 1,600 whose remaining atoms another calculation also reached, a fifth were over 10% lower with the rest in its lowest known form. RPBE's removal energies can be far below the others'. In one test each on Si, TiN and HfO₂, relaxing the slabs in RPBE at its own volume raised them by 1, 5 and 19% (up to 0.65 eV), which closed under a fifth of that difference. A second search, twice as hard and from another seed, ended over 0.05 eV a cell above or below the first in 3 of 78 plain overlayers, and in 33 of 76 rebuilt layers. Those 33 differed by a median 3% of the mean reaction energy (0.04 eV), and four by over 10%. On the same structures and one k-point, VASP differed from our DFT code by a mean 0.7% in both 173 reaction energies (0.01 eV) and 100 removal energies (0.03 eV). Lower structures can still have been missed. A rebuilt layer's shift of levels depends on the structure that its search ended in, which all the methods share. In 76 such layers a second search moved it by a mean 22% (0.24 eV) in r²SCAN+rVV10, and by up to 2 eV, with a change of sign. It moved 78 plain overlayers' shifts by a mean 4%, and seven of those by 0.05 to 0.5 eV.", "lowest_structure_in_r²SCAN+rVV10": "Back bonds broken in the cell, besides those of the atoms that were exchanged: 16. Added atoms that lie beneath a neighbour: 1. Atoms other than H, N, O, S and halogens that lie over 1.2 Å from the starting places that they best match: 7 Al (up to 5.2 Å; 2 lifted by over 1.5 Å, and at most 2.2). New bonds among the surface's own atoms: 6 Al–O.", "reaction_energies_eV (negative is downhill)": [{"reaction": "O(surface) + H₂S(g) → S(surface) + H₂O(g)", "mean_from_the_starting_surface": {"r²SCAN+rVV10": 0.77, "RPBE": 0.4, "rev-vdW-DF2": 0.67, "HSE06": 0.62}, "methods_on_its_sign": "they agree", "mean_from_5_to_8_in_the_cell": {"r²SCAN+rVV10": 0.87, "RPBE": -0.04, "rev-vdW-DF2": 0.69, "HSE06": 0.57}}, {"reaction": "O(surface) + 1/2 S₂(g) → S(surface) + 1/2 O₂(g)", "mean_from_the_starting_surface": {"r²SCAN+rVV10": 2.44, "RPBE": 2.0, "rev-vdW-DF2": 2.33, "HSE06": 2.29}, "methods_on_its_sign": "they agree"}], "the_modified_layer": {"about": "All in r²SCAN+rVV10, as means over each group. For the surface's own atoms, two numbers are the values before and after the modification. Bonds are judged by distance. A back bond joins two of the starting surface's atoms, other than H and terminal groups, and counts as broken once it's 25% longer or another atom has gone into it. ICOHP (more negative for a stronger covalent bond, and not a bond energy) and the bond order ICOBI come from our DFT code's own, still provisional projection, and compare only between bonds of the same elements. Bader's charges are left out where their basins are in doubt. Löwdin's depend on the projection, and show only trends.", "added_atoms": [{"atoms": "4 S, bonded to 3 Al", "height_over_those_Å": 1.08, "Bader_charge_e": -1.57, "Löwdin_charge_e": -0.34, "S–Al": {"length_Å": 2.341, "range_Å": [2.24, 2.46], "ICOHP_eV": -4.82, "ICOBI": 0.66}}, {"atoms": "3 S, bonded to 2 Al", "height_over_those_Å": 1.19, "Bader_charge_e": -1.54, "Löwdin_charge_e": -0.42, "S–Al": {"length_Å": 2.202, "range_Å": [2.16, 2.25], "ICOHP_eV": -6.73, "ICOBI": 0.95}}, {"atoms": "1 S, bonded to 3 Al, with at least one of those over 0.6 Å above it", "height_over_those_Å": 0.73, "Bader_charge_e": -1.56, "Löwdin_charge_e": -0.36, "S–Al": {"length_Å": 2.356, "range_Å": [2.26, 2.53], "ICOHP_eV": -4.83, "ICOBI": 0.64}}], "lowest_and_highest_added_atom_over_the_starting_top_Å": [0.23, 2.54], "mean_distance_to_the_nearest_like_added_atom_Å": {"S": 3.62}, "the_surface's_atoms": [{"atoms": "5 Al, bonded to 1 S of the added atoms", "rise_Å": 0.22, "Bader_charge_e": [2.58, 2.54], "change_of_Löwdin_charge_e": -0.16, "back_bonds_an_atom": {"before": 5.4, "kept": 3.8, "broken": 0.4, "lost_in_the_exchange": 1.2, "new": {"O": 0.2}}, "kept_back_bonds": {"to": "O", "length_Å": [1.895, 1.889], "ICOHP_eV": [-4.79, -4.79], "ICOBI": [0.429, 0.432]}}, {"atoms": "5 Al, bonded to 2 S of the added atoms", "rise_Å": 1.04, "Bader_charge_e": [2.58, 2.48], "change_of_Löwdin_charge_e": -0.33, "back_bonds_an_atom": {"before": 5.2, "kept": 1.6, "broken": 1.4, "lost_in_the_exchange": 2.2, "new": {"O": 0.6}}, "kept_back_bonds": {"to": "O", "length_Å": [1.914, 1.857], "ICOHP_eV": [-4.66, -4.85], "ICOBI": [0.429, 0.474]}}, {"atoms": "2 lifted Al, bonded to 3 S of the added atoms", "rise_Å": 1.89, "Bader_charge_e": [2.58, 2.43], "change_of_Löwdin_charge_e": -0.48, "back_bonds_an_atom": {"before": 5.0, "kept": 0.5, "broken": 1.5, "lost_in_the_exchange": 3.0, "new": {"O": 1.0}}, "kept_back_bonds": {"to": "O", "length_Å": [1.986, 1.918], "ICOHP_eV": [-3.81, -3.97], "ICOBI": [0.362, 0.375]}}], "broken_back_bonds_in_the_cell": 16}, "levels_eV": {"about": "The edges are the highest filled and lowest empty levels on the mesh, from the vacuum over the top face. The whole slab's are often states of its untreated back, so the upper half's take only levels with a third or more of their weight above about the starting slab's middle, and can jump by 1 eV or more as a level crosses that share. They are a thin slab's, which may be surface states, and aren't the bulk's ionisation energy or electron affinity.", "edges": {"r²SCAN+rVV10": {"before": {"whole_slab": [-6.56, -1.76], "upper_half": [-6.56, -1.76]}, "after": {"whole_slab": [-6.56, -3.32], "upper_half": [-6.56, -3.32]}}, "HSE06": {"before": {"whole_slab": [-7.35, -1.57], "upper_half": [-7.35, -1.57]}, "after": {"whole_slab": [-7.02, -3.14], "upper_half": [-7.02, -2.99]}}}, "rise_of_the_vacuum_level_over_the_held_atoms'_potential": {"r²SCAN+rVV10": 1.57, "RPBE": 1.52, "rev-vdW-DF2": 1.39, "HSE06": 1.6}}, "other_structures": {"others_that_r²SCAN+rVV10_relaxed_to_within_0.01_to_0.2_eV_a_cell": 2, "some_with_other_sites_or_bonds (which needn't be the next lowest)": [{"r²SCAN+rVV10_energy_above_this_one_eV_a_cell": 0.14, "added_atoms": "4 S bonded to 2 Al; 3 S bonded to 3 Al; 1 S bonded to 3 Al, with at least one of those over 0.6 Å above it. Broken bonds of the surface's own: 17. New ones: 6."}, {"r²SCAN+rVV10_energy_above_this_one_eV_a_cell": 0.41, "added_atoms": "5 S bonded to 2 Al; 2 S bonded to 3 Al; 1 S bonded to 4 Al, with at least one of those over 0.6 Å above it. Broken bonds of the surface's own: 12. New ones: 1."}, {"r²SCAN+rVV10_energy_above_this_one_eV_a_cell": 0.67, "added_atoms": "6 S bonded to 3 Al; 2 S bonded to 2 Al. Broken bonds of the surface's own: 15. New ones: 1."}]}, "structure": {"about": "Relaxed in r²SCAN+rVV10, in Cartesian Å, and without its 80 deepest atoms.", "cell": [[10.798, 0.0, 0.0], [0.674, 11.272, 0.0], [0.0, 0.0, 28.0]], "added": ["S 4.38 2.10 13.53", "S 9.54 10.71 13.33", "S 9.58 3.38 13.24", "S 6.20 5.35 13.00", "S 2.28 5.38 12.89", "S 2.23 9.33 11.61", "S 6.40 10.46 11.45", "S 0.61 1.45 11.23"], "others": ["Al 4.28 4.14 12.83", "Al 9.05 1.29 12.14", "Al 7.58 3.86 12.03", "O 7.33 2.11 11.90", "Al 5.64 1.43 11.84", "Al 10.40 4.69 11.62", "Al 2.81 7.22 11.56", "Al 8.68 10.18 11.37", "O 10.59 6.42 11.13", "O 4.18 4.19 11.03", "O 8.67 4.90 11.01", "O 4.44 6.99 10.96", "Al 5.73 5.77 10.71", "Al 2.50 4.58 10.58", "Al 8.94 6.82 10.53", "O 8.73 0.32 10.51", "O 9.21 8.70 10.39", "O 7.15 6.96 10.27", "O 0.72 4.25 10.24", "O 4.94 1.73 10.19", "O 6.55 4.13 10.17", "Al 2.05 10.93 10.05", "O 2.32 6.27 9.98", "Al 4.86 3.39 9.48", "Al 0.49 6.01 9.37", "Al 1.37 2.40 9.32", "Al 5.65 0.23 9.28", "Al 8.08 4.51 9.24", "Al 3.88 6.95 9.15", "Al 10.43 9.10 9.14", "Al 8.62 1.32 9.10", "Al 6.76 8.26 9.09", "O 2.81 3.56 9.06", "O 2.27 0.84 9.01", "O 0.77 10.43 8.96", "O 4.90 5.49 8.94", "O 9.04 3.06 8.93", "O 9.35 5.96 8.91", "O 0.57 7.70 8.80", "O 5.07 8.24 8.79", "O 7.21 9.95 8.79", "O 6.95 1.33 8.75", "O 0.68 2.82 7.68", "O 5.31 3.24 7.66", "O 1.11 5.49 7.64", "O 7.33 5.05 7.62", "O 4.82 0.53 7.62", "O 7.68 7.75 7.58", "O 9.67 9.57 7.56", "O 9.47 0.97 7.56", "O 3.09 7.32 7.55", "O 3.50 10.01 7.45", "Al 2.99 0.54 7.37", "Al 2.18 4.02 7.28", "Al 5.49 5.13 7.24", "Al 9.69 2.90 7.20", "Al 11.22 10.79 7.19", "Al 8.77 6.30 7.19", "Al 1.29 7.42 7.18", "Al 6.33 1.77 7.15", "Al 4.53 8.62 7.13", "Al 7.88 9.69 7.13"]}, "beyond_DFT": {"method": "The RPA is exact exchange and the random-phase approximation's correlation on PBEsol's orbitals, in our DFT code, as single points without spin on the r²SCAN+rVV10 structures, and rSE adds renormalised single excitations. The slabs have one shifted k-point, or 2×2 where that needed a large correction, and 10 Å or more of vacuum, and the response a cutoff of 200 eV, with our DFT code's own corrections for the mesh and that cutoff. A 2×2 mesh moved three such energies by at most 2%, and six with large corrections by 1 to 22% (about 0.02 eV at most). 400 eV moved three on Si(100) by about 1%. These values haven't been checked against measurements.", "k_mesh": "1×1", "reaction": "O(surface) + H₂S(g) → S(surface) + H₂O(g)", "mean_from_the_starting_surface_eV": {"RPA": 0.79, "RPA+rSE": 0.91}}, "run_times": ["r²SCAN+rVV10 relaxation of the starting surface in our DFT code, with other functionals' single points (150 atoms): 1,498 s on 16 vCPUs (Intel Xeon).", "r²SCAN+rVV10 relaxations of a gas in our DFT code, with other functionals' single points, 4 runs (2 to 3 atoms): 143 to 800 s each on 8 vCPUs (AMD EPYC).", "relaxations with the treatment undone, on the learned potential PET-MAD-S (1.6): 178 s on 16 vCPUs (Intel Xeon 6975P-C).", "HSE06 single points in our DFT code, from r²SCAN+rVV10's states (150 atoms): 586 s on 32 vCPUs (Intel Xeon).", "basin hopping on the learned potentials PET-MAD-XS and PET-MAD-S (1.6), 3 runs (150 atoms): 3,390 to 4,989 s each on 16 vCPUs (AMD EPYC, Intel Xeon).", "random changes to structures, with no calculation, 2 runs: 11 to 14 s each on 4 vCPUs (AMD EPYC, Intel Xeon).", "relaxations with a learned potential, and not DFT, 3 runs (150 atoms): 2 to 27 s each on one shared H100.", "r²SCAN+rVV10 relaxations of a coverage's candidates in our DFT code, with other functionals' single points, 2 runs (150 atoms): 1,238 to 2,246 s each on 16 vCPUs (AMD EPYC, Intel Xeon 6975P-C).", "HSE06 single points in our DFT code, from r²SCAN+rVV10's states (150 atoms): 42 s on one H100.", "the RPA on PBEsol's orbitals, in our DFT code, 4 runs (3 to 150 atoms): 13 to 57 s each on one H100."]}